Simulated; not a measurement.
{"formula": "Cu2MgO4", "space_group": "I4_1/a", "property": "infrared spectrum", "method": {"name": "r²SCAN, from the harmonic vibrations at Γ and the Born charges", "program": "dft", "known_error": "In our tests of r²SCAN on 200 measured infrared and Raman lines of 41 crystals, half of the frequencies were within 1.6% and nine in ten within 7%, soft ones worst, but no intensity was compared with a measurement."}, "notes": ["By symmetry, the optical modes are 3Ag + 4Bg + 4Eg, seen in Raman spectra alone; 6Au + 6Eu, seen in infrared spectra alone; and 6Bu, seen in neither.", "Only a few kinds of bond are examined in naming a mode's motion, so it may also stretch others.", "The lines are at their harmonic, transverse frequencies. Stability away from Γ wasn't calculated. Intensities are areas, averaged over directions and for a mole of the formula as it's written. A relative one has the largest as 100, and is null where symmetry forbids the line. Brackets give the direction of the field that is absorbed. Only the main shares of the kinetic energy are given.", "The remaining notes are on the crystal's structure and ground state.", "In our tests on oxides and fluorides of Cu or Ag that is beyond divalent, the gap in r²SCAN was typically 45 to 65% narrower than HSE06's, which may itself be too wide."], "caution": "Some of these results are doubtful; see the notes after them.", "structure": {"origin_choice": 2, "cell": {"a": 5.368, "c": 9.313}, "sites": [["Cu", "8c", 0, 0, 0], ["Mg", "4b", 0, 0.25, 0.625], ["O", "16f", 0.1569, 0.0468, 0.8272]], "relaxed_in": "r²SCAN", "starting_structure": "a calculated one from the Alexandria database"}, "values": {"infrared_active_lines": 12, "strongest_line_cm-1": 674, "its_intensity_km_per_mol": 675, "total_intensity_km_per_mol": 2650, "highest_polar_longitudinal_frequency_cm-1": 708, "lines": [{"frequency_cm-1": 127, "symmetry": "Au (∥ c)", "relative_intensity": 33, "raman_active": false, "kinetic_energy": "Mg 86%"}, {"frequency_cm-1": 178, "symmetry": "Bg", "relative_intensity": null, "raman_active": true, "kinetic_energy": "Mg 98%"}, {"frequency_cm-1": 185, "symmetry": "Bu", "relative_intensity": null, "raman_active": false, "kinetic_energy": "Cu 77%, O 23%"}, {"frequency_cm-1": 185, "symmetry": "Au (∥ c)", "relative_intensity": 0, "raman_active": false, "kinetic_energy": "Cu 59%, O 39%"}, {"frequency_cm-1": 198, "symmetry": "Eu (⊥ c)", "relative_intensity": 1, "raman_active": false, "kinetic_energy": "Cu 79%"}, {"frequency_cm-1": 217, "symmetry": "Au (∥ c)", "relative_intensity": 0, "raman_active": false, "kinetic_energy": "Cu 95%"}, {"frequency_cm-1": 225, "symmetry": "Bu", "relative_intensity": null, "raman_active": false, "kinetic_energy": "Cu 84%, O 16%"}, {"frequency_cm-1": 232, "symmetry": "Ag", "relative_intensity": null, "raman_active": true, "kinetic_energy": "O 100%"}, {"frequency_cm-1": 242, "symmetry": "Eu (⊥ c)", "relative_intensity": 24, "raman_active": false, "kinetic_energy": "Cu 51%, Mg 37%"}, {"frequency_cm-1": 258, "symmetry": "Eg", "relative_intensity": null, "raman_active": true, "kinetic_energy": "Mg 81%, O 19%"}, {"frequency_cm-1": 292, "symmetry": "Eu (⊥ c)", "relative_intensity": 35, "raman_active": false, "kinetic_energy": "Cu 47%, Mg 34%, O 19%"}, {"frequency_cm-1": 316, "symmetry": "Eg", "relative_intensity": null, "raman_active": true, "kinetic_energy": "O 81%, Mg 19%"}, {"frequency_cm-1": 335, "symmetry": "Bg", "relative_intensity": null, "raman_active": true, "kinetic_energy": "O 99%"}, {"frequency_cm-1": 378, "symmetry": "Bu", "relative_intensity": null, "raman_active": false, "kinetic_energy": "Cu 89%"}, {"frequency_cm-1": 379, "symmetry": "Eu (⊥ c)", "relative_intensity": 36, "raman_active": false, "kinetic_energy": "O 86%"}, {"frequency_cm-1": 426, "symmetry": "Au (∥ c)", "relative_intensity": 11, "raman_active": false, "kinetic_energy": "O 81%, Cu 19%"}, {"frequency_cm-1": 431, "symmetry": "Bu", "relative_intensity": null, "raman_active": false, "kinetic_energy": "O 86%"}, {"frequency_cm-1": 498, "symmetry": "Eg", "relative_intensity": null, "raman_active": true, "kinetic_energy": "O 100%"}, {"frequency_cm-1": 510, "symmetry": "Bg", "relative_intensity": null, "raman_active": true, "kinetic_energy": "O 99%"}, {"frequency_cm-1": 532, "symmetry": "Ag", "relative_intensity": null, "raman_active": true, "kinetic_energy": "O 100%", "motion": "stretches Cu–O"}, {"frequency_cm-1": 570, "symmetry": "Bu", "relative_intensity": null, "raman_active": false, "kinetic_energy": "O 79%, Cu 21%", "motion": "stretches Cu–O"}, {"frequency_cm-1": 577, "symmetry": "Ag", "relative_intensity": null, "raman_active": true, "kinetic_energy": "O 100%", "motion": "stretches Cu–O"}, {"frequency_cm-1": 586, "symmetry": "Eu (⊥ c)", "relative_intensity": 61, "raman_active": false, "kinetic_energy": "O 65%, Cu 35%", "motion": "stretches Cu–O"}, {"frequency_cm-1": 610, "symmetry": "Eg", "relative_intensity": null, "raman_active": true, "kinetic_energy": "O 100%", "motion": "stretches Cu–O"}, {"frequency_cm-1": 612, "symmetry": "Au (∥ c)", "relative_intensity": 7, "raman_active": false, "kinetic_energy": "O 63%, Cu 37%", "motion": "stretches Cu–O"}, {"frequency_cm-1": 674, "symmetry": "Eu (⊥ c)", "relative_intensity": 100, "raman_active": false, "kinetic_energy": "O 79%, Cu 21%", "motion": "stretches Cu–O"}, {"frequency_cm-1": 675, "symmetry": "Bg", "relative_intensity": null, "raman_active": true, "kinetic_energy": "O 100%", "motion": "stretches Cu–O"}, {"frequency_cm-1": 681, "symmetry": "Au (∥ c)", "relative_intensity": 83, "raman_active": false, "kinetic_energy": "O 79%, Cu 21%", "motion": "stretches Cu–O"}, {"frequency_cm-1": 707, "symmetry": "Bu", "relative_intensity": null, "raman_active": false, "kinetic_energy": "O 86%", "motion": "stretches Cu–O"}]}, "ground_state": {"method": "r²SCAN", "program": "dft", "energy_above_hull_meV_per_atom": 12, "magnetic_order": "none"}, "notes_on_the_results": {"notes": ["The second strongest line, at 681 cm⁻¹, is 83% as strong as the strongest, so a small error could make them change places.", "The Born charges, as means over directions and each element's atoms, are 1.60 for Cu, 2.38 for Mg and −1.39 for O. A line's dipole needn't follow from the mean Born charges, since their principal values run from 0.71 to 2.52 for Cu and from −2.19 to −0.87 for O."]}, "run_times": {"this_property": ["r²SCAN DFPT Γ-point phonons, permittivity and Born charges with their ground state (14 atoms, 6×6×6 k-mesh, further k-points of its own for the field's response): 47 s on 16 vCPUs (AMD EPYC)."]}}